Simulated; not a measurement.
{"formula": "BiI", "space_group": "C2/m", "property": "lattice thermal conductivity", "of": {"temperature_K": 300}, "method": {"name": "the phonons' Boltzmann equation by relaxation times, with three-phonon and isotope scattering, and wave-like tunnelling between branches, on forces from r²SCAN+rVV10", "program": "The DFT code and phono3py 4.13, with our own scripts for the force constants", "known_error": "In our tests near 300 K, some in PBEsol, crystals that were too anharmonic for this method or had imaginary modes came out at 0.3 to 4 times the measured value."}, "notes": ["An element's sites are numbered in the order in which the structure lists them.", "Wavevectors q are in the reciprocal axes of the conventional cell.", "The vibrations are calculated without spin–orbit coupling, which can shift them with such heavy atoms.", "The remaining notes are on the crystal's structure and ground state.", "Without spin–orbit coupling, the gap in r²SCAN+rVV10 of a compound of Pb, Bi or Po can be far wider than the real one, as it is in PbTe and Bi₂Te₃.", "With spin–orbit coupling a gap in r²SCAN+rVV10 is usually too narrow, so it needn't be nearer the real one than the gap without."], "caution": "Some of these results are doubtful; see the notes after them.", "structure": {"cell": {"a": 14.805, "b": 4.363, "c": 10.571, "beta": 108.4}, "sites": [["Bi", "4i", 0.1772, 0, 0.4898], ["Bi", "4i", 0.2065, 0, 0.7896], ["I", "4i", 0.1354, 0, 0.1192], ["I", "4i", 0.4511, 0, 0.2739]], "relaxed_in": "r²SCAN+rVV10", "starting_structure": "a measured one from the Crystallography Open Database"}, "values": {"conductivity_W_per_m_K": null}, "ground_state": {"method": "r²SCAN+rVV10", "program": "dft", "energy_above_hull_meV_per_atom": 12, "magnetic_order": "none"}, "notes_on_the_results": {"notes": ["The conductivity isn't settled, since the fitted force constants give imaginary phonons, among them a long sound wave of 1i cm⁻¹ at q = (0, 1/19, 0) (in the Brillouin zone of C2/m), moving the atoms mostly along c, with 62% of its kinetic energy on Bi (31% on Bi2 and 30% on Bi1) and 38% on I (19% on I1 and 19% on I2), which may be the fit's error or a real instability.", "With the imaginary modes simply left out, phono3py gives 0.87 W/(m K) at 300 K, as a mean over directions, with principal values from 0.36 to 1.8. That is by relaxation times and tunnelling, and without four-phonon scattering. It may be far off, and counts as no value. In our test in DFT, five real crystals with modes of up to 110i cm⁻¹ came out at 0.3 to 1.9 times their measured conductivities.", "A separate calculation of its harmonic spectrum, by frozen waves, found no imaginary mode at its own wavevectors."]}, "run_times": {"this_property": ["Drawing of randomly displaced supercells: 1 s on 4 vCPUs (Intel Xeon).", "r²SCAN+rVV10 single point, 182 runs: from 8 s (24 atoms, 8 k-points) to 35 s (40 atoms, 18 k-points) on 16 vCPUs, summing to 42 min.", "r²SCAN DFPT permittivity and Born charges with their ground state (8 atoms, 80 k-points, 360-point k-mesh for the density and further k-points of its own for the field's response): 89 s on 16 vCPUs (AMD EPYC).", "phono3py, harmonic phonons, after a fit of force constants to given forces (8 atoms, 1,330 q-points): 90 s on 16 vCPUs (AMD EPYC).", "phono3py, phonon Boltzmann transport by relaxation times with three-phonon scattering, after a fit of force constants to given forces (8 atoms, 1,330 q-points): 4.5 min on 16 vCPUs (AMD EPYC).", "Together these used 13 vCPU-hours."]}}